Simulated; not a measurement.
{"formula": "Zr2TiSe6", "space_group": "C2/m", "property": "quasiparticle band gap", "method": {"name": "G₀W₀ from HSE06, without phonons or spin–orbit coupling, but for the values that name the coupling", "program": "dft", "known_error": "In our tests on six crystals whose gaps in r²SCAN are too narrow to start from, G₀W₀ from HSE06 without spin–orbit coupling was 0.1 to 0.5 eV wider than the measured gap."}, "notes": ["For the gap with spin–orbit coupling, each band edge is moved as the coupling moves it in r²SCAN.", "The DFT code gives the quasiparticle levels, and our own scripts extrapolate them in plane waves and k-points and interpolate them onto a denser mesh of k-points.", "Coordinates of k are in the reciprocal axes of the conventional cell."], "values": {"band_gap_eV": 0.92, "gap_type": "indirect", "valence_top_at": "Γ", "conduction_bottom_at": "zone-boundary point k = (0.5, 0.5, 0)", "least_direct_gap_eV": 1.0, "least_direct_gap_at": "Γ", "numerical_error_eV": 0.07, "quasiparticle_weight_at_valence_top": 0.77, "quasiparticle_weight_at_conduction_bottom": 0.74, "gap_between_the_same_states_in_HSE06_eV": 0.64, "gap_between_the_same_states_with_bare_exchange_eV": 6.7, "band_gap_with_spin_orbit_eV": 0.77, "least_direct_gap_with_spin_orbit_eV": 0.84}, "structure": {"cell": {"a": 13.891, "b": 3.715, "c": 8.901, "beta": 106.15}, "sites": [["Zr", "4i", 0.3341, 0, 0.6718], ["Ti", "2a", 0, 0, 0], ["Se", "4i", 0.0231, 0, 0.2966], ["Se", "4i", 0.3091, 0, 0.3594], ["Se", "4i", 0.3673, 0, 0.9812]], "relaxed_in": "r²SCAN+rVV10", "starting_structure": "a calculated one from the Alexandria database"}, "ground_state": {"method": "r²SCAN+rVV10", "program": "dft", "energy_above_hull_meV_per_atom": 16, "band_gap_eV": 0.24, "magnetic_order": "none"}, "notes_on_the_results": {"notes": ["In r²SCAN+rVV10 the conduction-band bottom is at the zone-boundary point k = (0, 0, 0.5), where G₀W₀'s band is too near its own bottom to tell which is lower.", "On 30 k-points, with the screening and the empty bands cut off at 100 eV, G₀W₀'s gap is an unconverged 0.81 eV. Extrapolating the mesh, from 15 and 30 points, changes that by +0.02 eV. Extrapolating the basis, by runs with harder PAW files and cutoffs of up to 260 eV on a coarser mesh, and by a remainder that is fitted to higher cutoffs in small cells, changes it by +0.09 eV. An edge lies between the mesh's points, where the correction is interpolated. The numerical error is about ±0.07 eV, mostly from the basis.", "With the coupling, r²SCAN's least direct gap is 0.17 eV. Its bands are taken not to be inverted, since the states on the gap's two sides don't exchange their weights on the elements."]}, "run_times": {"this_property": ["G₀W₀@HSE06 quasiparticle energies with their ground state, 2 runs (9 atoms, 567 bands, 100 eV screening cutoff): 39 s (3 k-points) and 2.2 min (15 k-points) on 4 vCPUs (Intel Xeon).", "G₀W₀@HSE06 quasiparticle energies with their ground state, 4 runs (9 atoms): from 35 s (3 k-points, 2,166 bands, 260 eV screening cutoff) to 51 s (30 k-points, 567 bands, 100 eV screening cutoff) on 16 vCPUs, summing to 2.9 min.", "r²SCAN+rVV10 single point with band energies (9 atoms, 120 k-points, bands at 7 k-points): 27 s on 4 vCPUs (Intel Xeon).", "r²SCAN single point, 2 runs (9 atoms): 23 s (48 k-points) and 50 s (200 k-points) on 4 vCPUs (AMD EPYC).", "r²SCAN single point with band energies (9 atoms, 120 k-points, bands at 139 k-points): 12 s on 16 vCPUs (AMD EPYC).", "r²SCAN single point with band energies (9 atoms, 120 k-points, bands at 20 k-points): 13 s on 4 vCPUs (AMD EPYC).", "r²SCAN+SOC single point with band energies, 2 runs (9 atoms, 60 k-points): 15 s (with a search for the band edges over many further k-points) and 15 s (bands at 9 k-points) on 16 vCPUs (Intel Xeon).", "r²SCAN single point with band energies (9 atoms, 60 k-points, bands at 9 k-points): 21 s on 4 vCPUs (Intel Xeon).", "Together these used 79 vCPU-minutes."]}}